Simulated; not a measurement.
{"formula": "KLiAgPS4", "space_group": "I-4", "property": "effective masses", "method": {"name": "r²SCAN without spin–orbit coupling or phonons, as the bare bands' conductivity masses, averaged over each edge's carriers at 300 K", "program": "The DFT code and BoltzTraP2 26.3.1", "known_error": "In our tests against HSE06 with spin–orbit coupling, r²SCAN's mean masses were 8% off for the electrons of 12 semiconductors and 13% off for the holes of nine, which were mostly too light."}, "notes": ["A carrier's mass is the harmonic mean over directions.", "The distance to the next band is the least at one k-point, among the states within 0.1 eV of the edge.", "Coordinates of k are in the reciprocal axes of the conventional cell.", "The remaining notes are on the crystal's structure and ground state.", "r²SCAN puts Cu's and Ag's filled d levels too high, so such a compound's gap is typically 0.6 to 1.1 eV too narrow, and can close."], "structure": {"cell": {"a": 6.55, "c": 8.207}, "sites": [["K", "2a", 0, 0, 0], ["Li", "2c", 0, 0.5, 0.25], ["Ag", "2d", 0, 0.5, 0.75], ["P", "2b", 0, 0, 0.5], ["S", "8g", 0.176, 0.1887, 0.3579]], "relaxed_in": "r²SCAN", "starting_structure": "a calculated one from the Open Quantum Materials Database"}, "values": {"electron_mass_mₑ": 0.79, "electron_masses_by_direction_mₑ": {"in the ab plane": 0.94, "along c": 0.59}, "electron_density_of_states_mass_mₑ": 0.79, "effective_density_of_conduction_states_at_300_K_per_cm3": 1.8e+19, "conduction_bottom_at": "zone-boundary point k = (0, 0, 1)", "distance_to_the_next_conduction_band_eV": 1.38, "hole_mass_mₑ": 1.0, "hole_masses_by_direction_mₑ": {"in the ab plane": 1.1, "along c": 0.93}, "hole_density_of_states_mass_mₑ": 0.94, "effective_density_of_valence_states_at_300_K_per_cm3": 2.3e+19, "valence_top_at": "zone-boundary point k = (0, 0, 1)", "distance_to_the_next_valence_band_eV": 0.67}, "ground_state": {"method": "r²SCAN", "program": "dft", "energy_above_hull_meV_per_atom": 0, "magnetic_order": "none"}, "run_times": {"this_property": ["r²SCAN single point with band energies, 2 runs (8 atoms, 4×4×4 k-mesh): 9 s (bands at 52 k-points) and 13 s (bands at 111 k-points) on 4 vCPUs.", "r²SCAN single point with band energies, 3 runs (8 atoms, 4×4×4 k-mesh): from 4 s (bands at 179 k-points) to 10 s (bands at 320 k-points) on 16 vCPUs (AMD EPYC), summing to 21 s.", "BoltzTraP2, band interpolation and Boltzmann transport (8 atoms, 2 bands, 322 irreducible k-points): 4 s on 4 vCPUs (Intel Xeon).", "Together these used 7.3 vCPU-minutes."]}}